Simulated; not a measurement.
{"formula": "V", "space_group": "Im-3m", "property": "sound speeds, the Debye temperature, and rough estimates of the thermal conductivity", "method": {"name": "Christoffel's equation for sound, starting from the crystal as relaxed in PBE+D3", "program": "dft", "run_in": "PBE+D3", "by_quantity": ["Debye temperature, longitudinal speed of sound, transverse speed of sound: PBE+D3, from the elastic constants"], "in_general": "The elastic constants, from strained cells in the ground state's own method, give the speeds and the Debye temperature. Cahill's model gives the conductivity of a glass, and Slack's formula a rough one for the crystal, with no scattering calculated and the anharmonicity guessed from Poisson's ratio. In our test on 51 measured crystals, with r²SCAN's elastic constants, Slack's was typically off by a factor of 2.6, either way. The ground state's own program gives the stresses. Our own scripts fit the elastic constants to them, and apply the published formulas."}, "structure": {"cell": {"a": 2.951}, "sites": [["V", "2a", 0, 0, 0]], "relaxed_in": "PBE+D3", "starting_structure": "a measured one from the Crystallography Open Database"}, "values": {"longitudinal_sound_speed_of_a_polycrystal_in_km/s": 6.17, "shear_sound_speed_of_a_polycrystal_in_km/s": 2.42, "Debye_mean_of_the_sound_speeds_in_km/s": 2.67, "highest_sound_speed_in_any_direction_in_km/s": 6.71, "lowest_sound_speed_in_any_direction_in_km/s": 1.92, "acoustic_impedance_of_a_polycrystal_in_MRayl": 40.6, "Debye_temperature_from_the_elastic_constants_in_K": 340, "least_lattice_thermal_conductivity_at_300_K_by_Cahill's_model_in_W/(m_K)": 0.95, "lattice_thermal_conductivity_at_300_K_by_Slack's_formula_in_W/(m_K)": null}, "notes_on_the_results": {"notes": ["Sound, from the elastic constants by the DFT code's PBE+D3: in a polycrystal 6.17 km/s lengthwise and 2.42 in shear, from a bulk modulus of 199 GPa, a shear modulus of 38.5 GPa and a density of 6.58 g/cm³. Its acoustic impedance is 40.6 MRayl.", "The three waves' speeds in km/s are 6.71, 1.92 and 1.92 along a. Over all directions they range from 1.92 to 6.71.", "Debye temperature: 340 K, from a mean speed of 2.67 km/s, which is over the single crystal's directions and weights the slowest waves most.", "Cahill's model gives 0.95 W/(m K) at 300 K for the conductivity that its lattice would have as a glass, which is roughly the least that it could have.", "In PBE+D3 it is a metal, whose electrons carry and scatter heat, so Slack's estimate is left out."]}, "run_times": {"this_calculation": ["PBE+D3 relaxation in a fixed cell for the elastic constants, 2 runs (1 atom, 32×32×32 k-mesh, 1 step): 6 to 7 s each on 4 vCPUs (AMD EPYC)."]}}